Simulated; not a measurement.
{"series": "dissociative adsorption, as the site's atoms change (reaction: SiH₃CH₃(g) → SiH₂CH₃* + H*; crystal: Si; face: (110); cover of the other sites: H; site: two bonded surface atoms)", "what_changes": "the site's atoms", "about": "These values are gathered from the members' own records, and the series may have further members that aren't given here. A pair of members is compared in the methods that have both. The methods disagree on it if two put it in opposite orders, each by more than any stated margin, and it's otherwise too close to tell if one is within that margin. Signs are counted likewise. A percentage is null where the mean size is within the margin. Agreement between methods doesn't show that they're right.", "quantities": [{"quantity": "the barrier from the lowest earlier minimum on the surface to the saddle, in eV", "methods_and_checks": ["Plane-wave PAW DFT on slabs in the DFT code, with no zero-point terms. A learned potential proposed the structures, r²SCAN+rVV10 converged them, and any other method is a single point on those. This sort of step missed our check against measurements. Against 3 measured activation energies of hydrides' and HCl's sticking on Si(001) and Ge(001), with zero-point terms added and the lowest of our mechanisms for each, r²SCAN+rVV10 was off by 0.33 eV on average (98% of their mean size), and too low in each. On the same structures the error was 0.26 eV (77%) in HSE06-D3(BJ), 0.21 eV (62%) in rev-vdW-DF2, 0.19 eV (57%) in RPBE. An apparent activation energy of sticking is only a rough measure of the saddle's energy from the gas. RPBE has no dispersion term, so can put a state that dispersion binds, as it does a large adsorbed molecule, far too high. The methods' agreement is therefore also counted without it. A value “on a cluster” is a hybrid's on the slab, corrected to the named method on a cluster that is cut from it, and so isn't independent of that hybrid's."], "members": [{"member": "at two bonded surface atoms (bare Ge and bare Ge)", "r²SCAN+rVV10": 0.68, "CCSD(T) on a cluster": 0.8, "HSE06-D3(BJ)": 0.74, "rev-vdW-DF2": 0.8, "RPBE": 0.79, "ωB97M-V on a cluster": 0.83}, {"member": "at two bonded surface atoms (bare Si and bare Ge)", "r²SCAN+rVV10": 0.47, "CCSD(T) on a cluster": 0.6, "HSE06-D3(BJ)": 0.5, "rev-vdW-DF2": 0.54, "RPBE": 0.48, "ωB97M-V on a cluster": 0.6}, {"member": "at two bonded surface atoms (bare Si and bare Si)", "r²SCAN+rVV10": 0.36, "CCSD(T) on a cluster": 0.47, "HSE06-D3(BJ)": 0.37, "rev-vdW-DF2": 0.42, "RPBE": 0.37, "ωB97M-V on a cluster": 0.48}], "agreement": {"margin": 0.03, "all methods but CCSD(T) on a cluster and RPBE and ωB97M-V on a cluster": {"on_each_member's_sign": {"agree": 3, "disagree": 0}, "on_each_pair's_order": {"agree": 3, "disagree": 0}}, "all methods": {"on_each_member's_sign": {"agree": 3, "disagree": 0}, "on_each_pair's_order": {"agree": 3, "disagree": 0}}, "HSE06-D3(BJ) against r²SCAN+rVV10": {"on_each_member's_sign": {"agree": 3, "disagree": 0}, "on_each_pair's_order": {"agree": 3, "disagree": 0}, "mean_difference": 0.0333, "mean_absolute_difference_as_percent_of_the_mean_size": 6.6, "mean_absolute_difference_in_changes_between_members_as_percent_of_their_mean_size": 15.6}, "rev-vdW-DF2 against r²SCAN+rVV10": {"on_each_member's_sign": {"agree": 3, "disagree": 0}, "on_each_pair's_order": {"agree": 3, "disagree": 0}, "mean_difference": 0.0833, "mean_absolute_difference_as_percent_of_the_mean_size": 16.6, "mean_absolute_difference_in_changes_between_members_as_percent_of_their_mean_size": 18.7}, "CCSD(T) on a cluster against r²SCAN+rVV10": {"on_each_member's_sign": {"agree": 3, "disagree": 0}, "on_each_pair's_order": {"agree": 3, "disagree": 0}, "mean_difference": 0.12, "mean_absolute_difference_as_percent_of_the_mean_size": 23.8, "mean_absolute_difference_in_changes_between_members_as_percent_of_their_mean_size": 6.3}, "RPBE against r²SCAN+rVV10": {"on_each_member's_sign": {"agree": 3, "disagree": 0}, "on_each_pair's_order": {"agree": 3, "disagree": 0}, "mean_difference": 0.0433, "mean_absolute_difference_as_percent_of_the_mean_size": 8.6, "mean_absolute_difference_in_changes_between_members_as_percent_of_their_mean_size": 31.2}, "ωB97M-V on a cluster against r²SCAN+rVV10": {"on_each_member's_sign": {"agree": 3, "disagree": 0}, "on_each_pair's_order": {"agree": 3, "disagree": 0}, "mean_difference": 0.133, "mean_absolute_difference_as_percent_of_the_mean_size": 26.5, "mean_absolute_difference_in_changes_between_members_as_percent_of_their_mean_size": 9.4}}}, {"quantity": "the largest rise on the whole way from the reactants to the products, any desorption included, in eV", "methods_and_checks": ["Plane-wave PAW DFT on slabs in the DFT code, with no zero-point terms. A learned potential proposed the structures, r²SCAN+rVV10 converged them, and any other method is a single point on those. This sort of step missed our check against measurements. Against 3 measured activation energies of hydrides' and HCl's sticking on Si(001) and Ge(001), with zero-point terms added and the lowest of our mechanisms for each, r²SCAN+rVV10 was off by 0.33 eV on average (98% of their mean size), and too low in each. On the same structures the error was 0.26 eV (77%) in HSE06-D3(BJ), 0.21 eV (62%) in rev-vdW-DF2, 0.19 eV (57%) in RPBE. An apparent activation energy of sticking is only a rough measure of the saddle's energy from the gas. RPBE has no dispersion term, so can put a state that dispersion binds, as it does a large adsorbed molecule, far too high. The methods' agreement is therefore also counted without it. A value “on a cluster” is a hybrid's on the slab, corrected to the named method on a cluster that is cut from it, and so isn't independent of that hybrid's."], "members": [{"member": "at two bonded surface atoms (bare Ge and bare Ge)", "r²SCAN+rVV10": 0.68, "CCSD(T) on a cluster": 0.8, "HSE06-D3(BJ)": 0.74, "rev-vdW-DF2": 0.8, "RPBE": 0.97, "ωB97M-V on a cluster": 0.83}, {"member": "at two bonded surface atoms (bare Si and bare Ge)", "r²SCAN+rVV10": 0.47, "CCSD(T) on a cluster": 0.6, "HSE06-D3(BJ)": 0.5, "rev-vdW-DF2": 0.54, "RPBE": 0.63, "ωB97M-V on a cluster": 0.6}, {"member": "at two bonded surface atoms (bare Si and bare Si)", "r²SCAN+rVV10": 0.36, "CCSD(T) on a cluster": 0.47, "HSE06-D3(BJ)": 0.37, "rev-vdW-DF2": 0.42, "RPBE": 0.47, "ωB97M-V on a cluster": 0.48}], "agreement": {"margin": 0.03, "all methods but CCSD(T) on a cluster and RPBE and ωB97M-V on a cluster": {"on_each_member's_sign": {"agree": 3, "disagree": 0}, "on_each_pair's_order": {"agree": 3, "disagree": 0}}, "all methods": {"on_each_member's_sign": {"agree": 3, "disagree": 0}, "on_each_pair's_order": {"agree": 3, "disagree": 0}}, "HSE06-D3(BJ) against r²SCAN+rVV10": {"on_each_member's_sign": {"agree": 3, "disagree": 0}, "on_each_pair's_order": {"agree": 3, "disagree": 0}, "mean_difference": 0.0333, "mean_absolute_difference_as_percent_of_the_mean_size": 6.6, "mean_absolute_difference_in_changes_between_members_as_percent_of_their_mean_size": 15.6}, "rev-vdW-DF2 against r²SCAN+rVV10": {"on_each_member's_sign": {"agree": 3, "disagree": 0}, "on_each_pair's_order": {"agree": 3, "disagree": 0}, "mean_difference": 0.0833, "mean_absolute_difference_as_percent_of_the_mean_size": 16.6, "mean_absolute_difference_in_changes_between_members_as_percent_of_their_mean_size": 18.7}, "CCSD(T) on a cluster against r²SCAN+rVV10": {"on_each_member's_sign": {"agree": 3, "disagree": 0}, "on_each_pair's_order": {"agree": 3, "disagree": 0}, "mean_difference": 0.12, "mean_absolute_difference_as_percent_of_the_mean_size": 23.8, "mean_absolute_difference_in_changes_between_members_as_percent_of_their_mean_size": 6.3}, "RPBE against r²SCAN+rVV10": {"on_each_member's_sign": {"agree": 3, "disagree": 0}, "on_each_pair's_order": {"agree": 3, "disagree": 0}, "mean_difference": 0.187, "mean_absolute_difference_as_percent_of_the_mean_size": 37.1, "mean_absolute_difference_in_changes_between_members_as_percent_of_their_mean_size": 56.2}, "ωB97M-V on a cluster against r²SCAN+rVV10": {"on_each_member's_sign": {"agree": 3, "disagree": 0}, "on_each_pair's_order": {"agree": 3, "disagree": 0}, "mean_difference": 0.133, "mean_absolute_difference_as_percent_of_the_mean_size": 26.5, "mean_absolute_difference_in_changes_between_members_as_percent_of_their_mean_size": 9.4}}}, {"quantity": "the saddle's energy from the gas, in eV", "methods_and_checks": ["Plane-wave PAW DFT on slabs in the DFT code, with no zero-point terms. A learned potential proposed the structures, r²SCAN+rVV10 converged them, and any other method is a single point on those. This sort of step missed our check against measurements. Against 3 measured activation energies of hydrides' and HCl's sticking on Si(001) and Ge(001), with zero-point terms added and the lowest of our mechanisms for each, r²SCAN+rVV10 was off by 0.33 eV on average (98% of their mean size), and too low in each. On the same structures the error was 0.26 eV (77%) in HSE06-D3(BJ), 0.21 eV (62%) in rev-vdW-DF2, 0.19 eV (57%) in RPBE. An apparent activation energy of sticking is only a rough measure of the saddle's energy from the gas. RPBE has no dispersion term, so can put a state that dispersion binds, as it does a large adsorbed molecule, far too high. The methods' agreement is therefore also counted without it. A value “on a cluster” is a hybrid's on the slab, corrected to the named method on a cluster that is cut from it, and so isn't independent of that hybrid's."], "members": [{"member": "at two bonded surface atoms (bare Ge and bare Ge)", "r²SCAN+rVV10": 0.25, "CCSD(T) on a cluster": 0.36, "HSE06-D3(BJ)": 0.18, "rev-vdW-DF2": 0.4, "RPBE": 0.97, "ωB97M-V on a cluster": 0.33}, {"member": "at two bonded surface atoms (bare Si and bare Ge)", "r²SCAN+rVV10": -0.06, "CCSD(T) on a cluster": 0.09, "HSE06-D3(BJ)": -0.13, "rev-vdW-DF2": 0.07, "RPBE": 0.63, "ωB97M-V on a cluster": 0.03}, {"member": "at two bonded surface atoms (bare Si and bare Si)", "r²SCAN+rVV10": -0.15, "CCSD(T) on a cluster": 0.01, "HSE06-D3(BJ)": -0.24, "rev-vdW-DF2": -0.04, "RPBE": 0.47, "ωB97M-V on a cluster": -0.07}], "agreement": {"margin": 0.03, "all methods but CCSD(T) on a cluster and RPBE and ωB97M-V on a cluster": {"on_each_member's_sign": {"agree": 2, "disagree": 1}, "on_each_pair's_order": {"agree": 3, "disagree": 0}}, "all methods": {"on_each_member's_sign": {"agree": 1, "disagree": 2}, "on_each_pair's_order": {"agree": 3, "disagree": 0}}, "HSE06-D3(BJ) against r²SCAN+rVV10": {"on_each_member's_sign": {"agree": 3, "disagree": 0}, "on_each_pair's_order": {"agree": 3, "disagree": 0}, "mean_difference": -0.0767, "mean_absolute_difference_as_percent_of_the_mean_size": 50.0, "mean_absolute_difference_in_changes_between_members_as_percent_of_their_mean_size": 5.0}, "rev-vdW-DF2 against r²SCAN+rVV10": {"on_each_member's_sign": {"agree": 2, "disagree": 1}, "on_each_pair's_order": {"agree": 3, "disagree": 0}, "mean_difference": 0.13, "mean_absolute_difference_as_percent_of_the_mean_size": 84.8, "mean_absolute_difference_in_changes_between_members_as_percent_of_their_mean_size": 10.0}, "CCSD(T) on a cluster against r²SCAN+rVV10": {"on_each_member's_sign": {"agree": 1, "disagree": 1, "too_close_to_tell": 1}, "on_each_pair's_order": {"agree": 3, "disagree": 0}, "mean_difference": 0.14, "mean_absolute_difference_as_percent_of_the_mean_size": 91.3, "mean_absolute_difference_in_changes_between_members_as_percent_of_their_mean_size": 12.5}, "RPBE against r²SCAN+rVV10": {"on_each_member's_sign": {"agree": 1, "disagree": 2}, "on_each_pair's_order": {"agree": 3, "disagree": 0}, "mean_difference": 0.677, "mean_absolute_difference_as_percent_of_the_mean_size": 441.3, "mean_absolute_difference_in_changes_between_members_as_percent_of_their_mean_size": 25.0}, "ωB97M-V on a cluster against r²SCAN+rVV10": {"on_each_member's_sign": {"agree": 2, "disagree": 0, "too_close_to_tell": 1}, "on_each_pair's_order": {"agree": 3, "disagree": 0}, "mean_difference": 0.0833, "mean_absolute_difference_as_percent_of_the_mean_size": 54.3, "mean_absolute_difference_in_changes_between_members_as_percent_of_their_mean_size": 2.5}}}, {"quantity": "the adsorption energy, in eV", "methods_and_checks": ["Plane-wave PAW DFT on slabs in the DFT code, with no zero-point terms. A learned potential proposed the structures, r²SCAN+rVV10 converged them, and any other method is a single point on those. This sort of step missed our check against measurements. Against 3 measured activation energies of hydrides' and HCl's sticking on Si(001) and Ge(001), with zero-point terms added and the lowest of our mechanisms for each, r²SCAN+rVV10 was off by 0.33 eV on average (98% of their mean size), and too low in each. On the same structures the error was 0.26 eV (77%) in HSE06-D3(BJ), 0.21 eV (62%) in rev-vdW-DF2, 0.19 eV (57%) in RPBE. An apparent activation energy of sticking is only a rough measure of the saddle's energy from the gas. RPBE has no dispersion term, so can put a state that dispersion binds, as it does a large adsorbed molecule, far too high. The methods' agreement is therefore also counted without it. A value “on a cluster” is a hybrid's on the slab, corrected to the named method on a cluster that is cut from it, and so isn't independent of that hybrid's."], "members": [{"member": "at two bonded surface atoms (bare Ge and bare Ge)", "r²SCAN+rVV10": -0.44, "CCSD(T) on a cluster": -0.44, "HSE06-D3(BJ)": -0.56, "rev-vdW-DF2": -0.39, "RPBE": 0.18, "ωB97M-V on a cluster": -0.5}, {"member": "at two bonded surface atoms (bare Si and bare Ge)", "r²SCAN+rVV10": -0.53, "CCSD(T) on a cluster": -0.5, "HSE06-D3(BJ)": -0.63, "rev-vdW-DF2": -0.47, "RPBE": 0.14, "ωB97M-V on a cluster": -0.58}, {"member": "at two bonded surface atoms (bare Si and bare Si)", "r²SCAN+rVV10": -0.51, "CCSD(T) on a cluster": -0.47, "HSE06-D3(BJ)": -0.61, "rev-vdW-DF2": -0.46, "RPBE": 0.1, "ωB97M-V on a cluster": -0.55}], "agreement": {"margin": 0.03, "all methods but CCSD(T) on a cluster and RPBE and ωB97M-V on a cluster": {"on_each_member's_sign": {"agree": 3, "disagree": 0}, "on_each_pair's_order": {"agree": 2, "disagree": 0, "too_close_to_tell": 1}}, "all methods": {"on_each_member's_sign": {"agree": 0, "disagree": 3}, "on_each_pair's_order": {"agree": 1, "disagree": 0, "too_close_to_tell": 2}}, "HSE06-D3(BJ) against r²SCAN+rVV10": {"on_each_member's_sign": {"agree": 3, "disagree": 0}, "on_each_pair's_order": {"agree": 2, "disagree": 0, "too_close_to_tell": 1}, "mean_difference": -0.107, "mean_absolute_difference_as_percent_of_the_mean_size": 21.6, "mean_absolute_difference_in_changes_between_members_as_percent_of_their_mean_size": 22.2}, "rev-vdW-DF2 against r²SCAN+rVV10": {"on_each_member's_sign": {"agree": 3, "disagree": 0}, "on_each_pair's_order": {"agree": 2, "disagree": 0, "too_close_to_tell": 1}, "mean_difference": 0.0533, "mean_absolute_difference_as_percent_of_the_mean_size": 10.8, "mean_absolute_difference_in_changes_between_members_as_percent_of_their_mean_size": 11.1}, "CCSD(T) on a cluster against r²SCAN+rVV10": {"on_each_member's_sign": {"agree": 3, "disagree": 0}, "on_each_pair's_order": {"agree": 1, "disagree": 0, "too_close_to_tell": 2}, "mean_difference": 0.0233, "mean_absolute_difference_as_percent_of_the_mean_size": 4.7, "mean_absolute_difference_in_changes_between_members_as_percent_of_their_mean_size": 44.4}, "RPBE against r²SCAN+rVV10": {"on_each_member's_sign": {"agree": 0, "disagree": 3}, "on_each_pair's_order": {"agree": 2, "disagree": 0, "too_close_to_tell": 1}, "mean_difference": 0.633, "mean_absolute_difference_as_percent_of_the_mean_size": 128.4, "mean_absolute_difference_in_changes_between_members_as_percent_of_their_mean_size": 66.7}, "ωB97M-V on a cluster against r²SCAN+rVV10": {"on_each_member's_sign": {"agree": 3, "disagree": 0}, "on_each_pair's_order": {"agree": 2, "disagree": 0, "too_close_to_tell": 1}, "mean_difference": -0.05, "mean_absolute_difference_as_percent_of_the_mean_size": 10.1, "mean_absolute_difference_in_changes_between_members_as_percent_of_their_mean_size": 22.2}}}, {"quantity": "the reaction energy, in eV", "methods_and_checks": ["Plane-wave PAW DFT on slabs in the DFT code, with no zero-point terms. A learned potential proposed the structures, r²SCAN+rVV10 converged them, and any other method is a single point on those. This sort of step missed our check against measurements. Against 3 measured activation energies of hydrides' and HCl's sticking on Si(001) and Ge(001), with zero-point terms added and the lowest of our mechanisms for each, r²SCAN+rVV10 was off by 0.33 eV on average (98% of their mean size), and too low in each. On the same structures the error was 0.26 eV (77%) in HSE06-D3(BJ), 0.21 eV (62%) in rev-vdW-DF2, 0.19 eV (57%) in RPBE. An apparent activation energy of sticking is only a rough measure of the saddle's energy from the gas. RPBE has no dispersion term, so can put a state that dispersion binds, as it does a large adsorbed molecule, far too high. The methods' agreement is therefore also counted without it. A value “on a cluster” is a hybrid's on the slab, corrected to the named method on a cluster that is cut from it, and so isn't independent of that hybrid's."], "members": [{"member": "at two bonded surface atoms (bare Ge and bare Ge)", "r²SCAN+rVV10": -1.79, "CCSD(T) on a cluster": -1.89, "HSE06-D3(BJ)": -1.91, "rev-vdW-DF2": -1.46, "RPBE": -0.88, "ωB97M-V on a cluster": -1.87}, {"member": "at two bonded surface atoms (bare Si and bare Ge)", "r²SCAN+rVV10": -2.11, "CCSD(T) on a cluster": -2.19, "HSE06-D3(BJ)": -2.23, "rev-vdW-DF2": -1.82, "RPBE": -1.26, "ωB97M-V on a cluster": -2.19}, {"member": "at two bonded surface atoms (bare Si and bare Si)", "r²SCAN+rVV10": -2.4, "CCSD(T) on a cluster": -2.41, "HSE06-D3(BJ)": -2.5, "rev-vdW-DF2": -2.18, "RPBE": -1.63, "ωB97M-V on a cluster": -2.41}], "agreement": {"margin": 0.03, "all methods but CCSD(T) on a cluster and RPBE and ωB97M-V on a cluster": {"on_each_member's_sign": {"agree": 3, "disagree": 0}, "on_each_pair's_order": {"agree": 3, "disagree": 0}}, "all methods": {"on_each_member's_sign": {"agree": 3, "disagree": 0}, "on_each_pair's_order": {"agree": 3, "disagree": 0}}, "HSE06-D3(BJ) against r²SCAN+rVV10": {"on_each_member's_sign": {"agree": 3, "disagree": 0}, "on_each_pair's_order": {"agree": 3, "disagree": 0}, "mean_difference": -0.113, "mean_absolute_difference_as_percent_of_the_mean_size": 5.4, "mean_absolute_difference_in_changes_between_members_as_percent_of_their_mean_size": 3.3}, "rev-vdW-DF2 against r²SCAN+rVV10": {"on_each_member's_sign": {"agree": 3, "disagree": 0}, "on_each_pair's_order": {"agree": 3, "disagree": 0}, "mean_difference": 0.28, "mean_absolute_difference_as_percent_of_the_mean_size": 13.3, "mean_absolute_difference_in_changes_between_members_as_percent_of_their_mean_size": 18.0}, "CCSD(T) on a cluster against r²SCAN+rVV10": {"on_each_member's_sign": {"agree": 3, "disagree": 0}, "on_each_pair's_order": {"agree": 3, "disagree": 0}, "mean_difference": -0.0633, "mean_absolute_difference_as_percent_of_the_mean_size": 3.0, "mean_absolute_difference_in_changes_between_members_as_percent_of_their_mean_size": 14.8}, "RPBE against r²SCAN+rVV10": {"on_each_member's_sign": {"agree": 3, "disagree": 0}, "on_each_pair's_order": {"agree": 3, "disagree": 0}, "mean_difference": 0.843, "mean_absolute_difference_as_percent_of_the_mean_size": 40.2, "mean_absolute_difference_in_changes_between_members_as_percent_of_their_mean_size": 23.0}, "ωB97M-V on a cluster against r²SCAN+rVV10": {"on_each_member's_sign": {"agree": 3, "disagree": 0}, "on_each_pair's_order": {"agree": 3, "disagree": 0}, "mean_difference": -0.0567, "mean_absolute_difference_as_percent_of_the_mean_size": 2.7, "mean_absolute_difference_in_changes_between_members_as_percent_of_their_mean_size": 11.5}}}]}